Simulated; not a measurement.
{"material": "amorphous Hf₀.₉Sc₀.₁O₁.₉₅ on monolayer MoS₂", "family": "amorphous insulators on monolayer channels", "design": {"channel": "MoS2", "host": "Hf", "guest": "Sc", "share": 0.1, "nitrogen": 0}, "what": "one cell of amorphous Hf₀.₉Sc₀.₁O₁.₉₅", "formula": "Hf32Sc4O70", "method": "Quenched from the melt with the learned potential PET-MAD, which also gave the vibrations, and relaxed with its cell in r²SCAN (our DFT code). The gap with vibrations is from one snapshot, so its difference from the gap at rest is noisy. A gap is at Γ. It passes over one filled level for every 20 anions, and up to as many empty ones that are spread over fewer than ten atoms. The optical permittivity is from r²SCAN in VASP.", "check_against_measurements": {"summary": "This method failed its check, against 20 barriers for holes by photoemission on MoS₂ and WS₂ of one or more layers. A change of insulator was 1.31 eV off (root mean square), where 0.5 was allowed and predicting no change gives 1.28. The values were 1.0 eV off, and the worst, one each of TiO₂ and ZnO, 2.5 eV. Three changes of channel on silica were 0.95 eV off, against 0.57. Six conduction edges by internal photoemission were from 0.4 eV too low to 1.4 eV too high. These figures are from before hydrogen was tethered to the anions in the melt. The channel's gap, which the barrier for electrons subtracts, is unchecked, as are the density, the permittivity and the bonds.", "properties": {}}, "caveats": ["By our own rule, a cell is partly crystallised if its cations' strongest Bragg peak is over half a perfect crystal's. Glassy ones have 0.15 to 0.4 of it, and some lie between.", "The hybrid's gaps of these glasses can miss those of real films by about 2 eV either way. Silica's is 9.9 eV against a measured 8.9 (Afanas'ev and Stesmans, 2000)."], "quench_ps": 13.8, "partly_crystallised": false, "density_g_cm3": 8.853, "optical_permittivity_zz": 4.283, "gap_ev": {"r2scan": 4.67, "hse06": 5.823, "dielectric_dependent_pbe0": 6.429, "dielectric_dependent_pbe0_with_vibrations": 5.959}, "cations": {"Hf": {"anions_around": 6.531, "median_bond_angstrom": 2.11}, "Sc": {"anions_around": 6.5, "median_bond_angstrom": 2.146}}, "largest_force_left_ev_angstrom": 0.02, "structure_from_learned_potential": {"lattice_angstrom": [[10.964, 0.0, 0.0], [0.0, 10.964, 0.0], [0.0, 0.0, 10.964]], "sites_fractional": [["O", 0.5283, 0.2908, 0.6452], ["Sc", 0.2765, 0.7113, 0.0202], ["O", 0.0285, 0.4899, 0.6818], ["O", 0.3712, 0.3096, 0.8643], ["Hf", 0.7128, 0.2281, 0.2582], ["Hf", 0.4877, 0.5239, 0.2233], ["Hf", 0.8214, 0.1864, 0.527], ["Hf", 0.5898, 0.714, 0.4352], ["Hf", 0.8573, 0.4669, 0.604], ["Hf", 0.2918, 0.443, 0.7725], ["O", 0.1882, 0.6028, 0.3918], ["O", 0.559, 0.1001, 0.8814], ["O", 0.1219, 0.1261, 0.2448], ["O", 0.404, 0.7512, 0.8991], ["O", 0.9685, 0.5008, 0.4554], ["O", 0.0189, 0.7206, 0.5642], ["O", 0.1303, 0.3407, 0.8563], ["Hf", 0.8282, 0.7589, 0.8465], ["O", 0.1399, 0.8484, 0.0156], ["O", 0.0937, 0.387, 0.1217], ["O", 0.5502, 0.7136, 0.2263], ["O", 0.0367, 0.084, 0.7666], ["O", 0.7174, 0.8652, 0.2251], ["Hf", 0.6451, 0.2368, 0.7792], ["O", 0.0033, 0.2511, 0.5475], ["O", 0.1718, 0.3658, 0.3601], ["O", 0.8199, 0.5899, 0.1211], ["O", 0.6648, 0.4786, 0.6046], ["O", 0.234, 0.5942, 0.6426], ["O", 0.0548, 0.1615, 0.9891], ["O", 0.21, 0.8027, 0.7627], ["O", 0.6054, 0.0841, 0.1947], ["Hf", 0.2907, 0.2288, 0.2909], ["Hf", 0.8635, 0.9619, 0.2658], ["Hf", 0.5838, 0.3744, 0.4672], ["O", 0.978, 0.8357, 0.7608], ["O", 0.139, 0.9332, 0.5076], ["O", 0.5017, 0.5478, 0.4098], ["O", 0.3642, 0.0397, 0.279], ["Hf", 0.1001, 0.101, 0.584], ["O", 0.7941, 0.1535, 0.8824], ["Hf", 0.0868, 0.7711, 0.3952], ["O", 0.9877, 0.659, 0.2735], ["O", 0.8244, 0.3006, 0.6961], ["O", 0.8125, 0.6279, 0.7032], ["O", 0.9756, 0.6418, 0.8992], ["O", 0.9016, 0.386, 0.9435], ["Hf", 0.3728, 0.2049, 0.5866], ["Hf", 0.322, 0.9475, 0.4468], ["O", 0.7877, 0.3727, 0.4488], ["Sc", 0.9988, 0.2241, 0.1543], ["Hf", 0.1992, 0.5061, 0.2301], ["Hf", 0.3732, 0.7272, 0.6973], ["O", 0.4205, 0.2864, 0.421], ["O", 0.6902, 0.1079, 0.6489], ["Hf", 0.0818, 0.6694, 0.7323], ["Hf", 0.879, 0.8556, 0.5865], ["O", 0.6508, 0.1991, 0.4309], ["Hf", 0.4452, 0.9298, 0.9169], ["O", 0.3697, 0.8876, 0.0965], ["O", 0.3396, 0.7913, 0.5362], ["Hf", 0.1426, 0.4697, 0.5157], ["Sc", 0.1222, 0.9355, 0.8466], ["O", 0.2644, 0.3632, 0.6107], ["O", 0.0198, 0.9008, 0.197], ["O", 0.2455, 0.1364, 0.4611], ["Hf", 0.8603, 0.5226, 0.307], ["Hf", 0.2457, 0.197, 0.9298], ["O", 0.7458, 0.8788, 0.7355], ["O", 0.4702, 0.896, 0.7405], ["Hf", 0.7378, 0.424, 0.0315], ["O", 0.2057, 0.5716, 0.8778], ["O", 0.3368, 0.6167, 0.1631], ["Hf", 0.0602, 0.4824, 0.9642], ["Hf", 0.602, 0.9491, 0.6263], ["O", 0.281, 0.018, 0.9082], ["Hf", 0.9553, 0.2282, 0.8396], ["Hf", 0.6211, 0.5734, 0.752], ["Hf", 0.6832, 0.719, 0.0926], ["O", 0.6723, 0.6772, 0.9038], ["O", 0.1214, 0.6111, 0.0889], ["O", 0.8431, 0.0985, 0.1277], ["O", 0.8553, 0.1292, 0.3495], ["Hf", 0.6904, 0.0782, 0.0203], ["O", 0.4403, 0.5502, 0.7586], ["O", 0.9144, 0.0306, 0.5739], ["Hf", 0.205, 0.9754, 0.1627], ["O", 0.8475, 0.3567, 0.1975], ["O", 0.7412, 0.6257, 0.3849], ["O", 0.6117, 0.3852, 0.2766], ["O", 0.662, 0.4129, 0.8555], ["Hf", 0.5143, 0.9236, 0.2168], ["O", 0.3498, 0.3953, 0.211], ["O", 0.5578, 0.707, 0.6235], ["O", 0.2917, 0.172, 0.1004], ["O", 0.5974, 0.5383, 0.0771], ["O", 0.2268, 0.8537, 0.3006], ["O", 0.9207, 0.8582, 0.4058], ["O", 0.4529, 0.0412, 0.5525], ["Sc", 0.9909, 0.741, 0.0989], ["O", 0.5977, 0.9046, 0.0278], ["O", 0.2458, 0.1347, 0.6988], ["O", 0.8379, 0.819, 0.0194], ["O", 0.7072, 0.8579, 0.5059], ["O", 0.6666, 0.2614, 0.0643], ["O", 0.4994, 0.8725, 0.3893]]}, "structure_after_r2scan": {"lattice_angstrom": [[11.055, -0.072, -0.182], [-0.072, 10.598, 0.075], [-0.182, 0.075, 11.228]], "sites_fractional": [["O", 0.5248, 0.2851, 0.6521], ["Sc", 0.2743, 0.7197, 0.019], ["O", 0.0223, 0.4863, 0.6859], ["O", 0.3665, 0.3159, 0.8835], ["Hf", 0.7116, 0.2273, 0.258], ["Hf", 0.4867, 0.526, 0.2199], ["Hf", 0.8209, 0.1851, 0.5252], ["Hf", 0.5931, 0.7122, 0.4318], ["Hf", 0.8563, 0.4742, 0.6017], ["Hf", 0.2898, 0.443, 0.7776], ["O", 0.19, 0.5973, 0.4051], ["O", 0.5671, 0.1013, 0.8827], ["O", 0.1145, 0.1243, 0.2443], ["O", 0.4023, 0.7553, 0.9033], ["O", 0.966, 0.5115, 0.4606], ["O", 0.025, 0.7221, 0.5699], ["O", 0.1283, 0.3431, 0.861], ["Hf", 0.8325, 0.7672, 0.8463], ["O", 0.1368, 0.8618, 0.0139], ["O", 0.1074, 0.3835, 0.1174], ["O", 0.5528, 0.717, 0.2208], ["O", 0.0425, 0.1, 0.7563], ["O", 0.7256, 0.8641, 0.2185], ["Hf", 0.6536, 0.2302, 0.7742], ["O", 0.009, 0.2602, 0.5382], ["O", 0.1625, 0.3648, 0.3586], ["O", 0.8218, 0.6002, 0.1194], ["O", 0.6623, 0.4792, 0.601], ["O", 0.2295, 0.5889, 0.6507], ["O", 0.0547, 0.1538, 0.9891], ["O", 0.2124, 0.8074, 0.7657], ["O", 0.605, 0.0829, 0.1893], ["Hf", 0.2848, 0.2314, 0.2973], ["Hf", 0.8684, 0.9575, 0.2736], ["Hf", 0.5809, 0.3698, 0.4644], ["O", 0.9812, 0.8416, 0.7588], ["O", 0.1329, 0.9322, 0.4882], ["O", 0.5016, 0.5464, 0.4035], ["O", 0.3635, 0.0387, 0.284], ["Hf", 0.099, 0.0972, 0.574], ["O", 0.8005, 0.1475, 0.8859], ["Hf", 0.0874, 0.7643, 0.4], ["O", 0.0033, 0.6411, 0.2674], ["O", 0.831, 0.3002, 0.6948], ["O", 0.8137, 0.6412, 0.691], ["O", 0.9738, 0.6443, 0.8989], ["O", 0.9055, 0.3842, 0.9528], ["Hf", 0.371, 0.1959, 0.5899], ["Hf", 0.32, 0.9455, 0.4451], ["O", 0.7881, 0.3729, 0.4507], ["Sc", 0.9966, 0.2262, 0.148], ["Hf", 0.194, 0.5187, 0.2374], ["Hf", 0.3699, 0.7314, 0.7008], ["O", 0.4166, 0.2878, 0.4307], ["O", 0.694, 0.1057, 0.6452], ["Hf", 0.0823, 0.6705, 0.735], ["Hf", 0.8771, 0.8439, 0.5851], ["O", 0.6504, 0.1943, 0.4284], ["Hf", 0.4447, 0.9396, 0.9147], ["O", 0.365, 0.8961, 0.0939], ["O", 0.3308, 0.791, 0.542], ["Hf", 0.1336, 0.4528, 0.5189], ["Sc", 0.13, 0.9511, 0.8385], ["O", 0.2543, 0.3465, 0.6258], ["O", 0.0181, 0.8926, 0.2032], ["O", 0.2432, 0.1378, 0.4576], ["Hf", 0.8618, 0.5214, 0.3079], ["Hf", 0.2413, 0.2089, 0.9573], ["O", 0.748, 0.881, 0.7303], ["O", 0.4724, 0.9009, 0.7445], ["Hf", 0.738, 0.4312, 0.0221], ["O", 0.2072, 0.575, 0.8811], ["O", 0.334, 0.6236, 0.1653], ["Hf", 0.064, 0.4858, 0.9667], ["Hf", 0.6008, 0.9392, 0.6244], ["O", 0.2868, 0.0382, 0.9061], ["Hf", 0.9568, 0.2319, 0.8386], ["Hf", 0.6212, 0.5755, 0.7443], ["Hf", 0.6797, 0.7251, 0.0864], ["O", 0.6832, 0.668, 0.8986], ["O", 0.1217, 0.619, 0.0866], ["O", 0.8459, 0.1, 0.1349], ["O", 0.8498, 0.1252, 0.3549], ["Hf", 0.6996, 0.0735, 0.0229], ["O", 0.4425, 0.5521, 0.7579], ["O", 0.9174, 0.0254, 0.5698], ["Hf", 0.1995, 0.9725, 0.1674], ["O", 0.85, 0.3587, 0.2027], ["O", 0.7416, 0.625, 0.3786], ["O", 0.6073, 0.3817, 0.2782], ["O", 0.6694, 0.4124, 0.849], ["Hf", 0.506, 0.9234, 0.2163], ["O", 0.3445, 0.4003, 0.2228], ["O", 0.5561, 0.7174, 0.6199], ["O", 0.2901, 0.1695, 0.118], ["O", 0.5968, 0.5377, 0.0775], ["O", 0.2263, 0.8441, 0.3001], ["O", 0.9156, 0.8383, 0.4066], ["O", 0.4592, 0.0374, 0.5446], ["Sc", 0.9851, 0.742, 0.0968], ["O", 0.5924, 0.9016, 0.0284], ["O", 0.2519, 0.0835, 0.6757], ["O", 0.834, 0.8344, 0.0115], ["O", 0.7067, 0.8584, 0.5018], ["O", 0.6751, 0.2636, 0.0631], ["O", 0.4911, 0.8625, 0.3844]]}, "run_times": ["r²SCAN and HSE06 on the channel in our DFT code, 2 runs (3 to 12 atoms): 8 to 30 s each on 16 vCPUs (AMD EPYC, Intel Xeon).", "melt, quench and vibrations of the glass with PET-MAD, 6 runs (106 atoms): 2,211 to 2,326 s each on 4 vCPUs (AMD EPYC).", "r²SCAN relaxation of the glass in our DFT code, 6 runs (106 atoms): 157 to 809 s each on 16 vCPUs (AMD EPYC, Intel Xeon).", "levels of the glass in our DFT code, once with HSE06 and twice with dielectric-dependent PBE0, 6 runs (106 atoms): 526 to 819 s each on 16 vCPUs (AMD EPYC, Intel Xeon).", "melt and quench of the film with PET-MAD, 16 runs (124 atoms): 1,875 to 2,293 s each on 4 vCPUs (AMD EPYC).", "relaxation of the sheet on the film with PET-MAD and D3, 16 runs (160 atoms): 448 to 923 s each on 4 vCPUs (AMD EPYC).", "r²SCAN+rVV10 relaxation of the stack in our DFT code, 16 runs (160 atoms): 98 to 421 s each on 16 vCPUs (AMD EPYC, Intel Xeon)."]}